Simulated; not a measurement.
{"formula": "HfPt5P", "space_group": "P4/mmm", "property": "orbital make-up of the electronic states", "method": {"name": "r²SCAN, with Löwdin's projections of the states", "program": "our DFT code", "known_error": "In our tests on 61 crystals, our DFT code and VASP agreed within 0.05 eV on a centre and 1 point on a share nine times in ten, but another choice of orbitals often changes a share by 10 to 60% of itself, and typically moves a centre by 0.1 eV, or by 0.3 for an early metal's d and 0.7 for a metal's p."}, "notes": ["Our DFT code projects the states on free atoms' orbitals, made orthogonal by Löwdin's method, and our own script averages over energy, so counts and shares are approximate.", "A shell's centre is the mean energy of the middle 80% of its filled states, over all its element's atoms, and its marks are the means around their 10% and 90% points. Its count includes its share of the bonds, so a formally empty shell has one too.", "Energies are from the Fermi level, and states are counted down to −12 eV, or −17 for Hf 5d and P 3p. A shell may have gaps between its marks, so its centre is a mean and needn't be a level. Weight in a distant band can pull a mark far out, and the centre too.", "Densities of states are of both spins, and are converged to about 5%, except beside narrow peaks and in dips. Those at the Fermi level are averaged over about 0.1 eV, so beside a steep edge they take in its tail.", "The rest of the states lies in shells that aren't named, such as most elements' outer s, or in no orbital, as between the atoms. Most metals' empty p shells aren't projected on, so their neighbours' counts and shares take in part of that weight.", "These states are calculated without spin–orbit coupling, which would split Hf 5d and Pt 5d."], "values": {"filled_shells": {"Hf 5d": {"electrons_per_atom": 2.9, "centre_eV": -4.48, "lower_mark_eV": -6.9, "upper_mark_eV": -1.9}, "Pt 5d": {"electrons_per_atom": 8.9, "centre_eV": -4.31, "lower_mark_eV": -6.7, "upper_mark_eV": -2.0}, "P 3p": {"electrons_per_atom": 3.5, "centre_eV": -6.57, "lower_mark_eV": -8.7, "upper_mark_eV": -2.1}}, "states_at_the_fermi_level_per_eV_per_atom": 0.35, "mean_states_per_eV_per_atom_in_ranges_from_the_fermi_level": {"−1.5 to 0 eV": 0.31, "−0.3 to 0 eV": 0.4, "0 to 0.3 eV": 0.28, "0 to 1.5 eV": 0.55}, "shares_at_the_fermi_level_percent": {"Pt 5d": 55, "P 3p": 15, "Hf 5d": 8, "the rest": 22}, "states_at_the_fermi_level_per_eV_per_atom_of_its_element": {"Hf 5d": 0.19, "Pt 5d": 0.27, "P 3p": 0.36}}, "structure": {"cell": {"a": 3.992, "c": 6.939}, "sites": [["Hf", "1a", 0, 0, 0], ["Pt", "1c", 0.5, 0.5, 0], ["Pt", "4i", 0, 0.5, 0.2919], ["P", "1d", 0.5, 0.5, 0.5]], "relaxed_in": "r²SCAN", "starting_structure": "a calculated one from the Alexandria database"}, "ground_state": {"method": "r²SCAN", "program": "our DFT code", "energy_above_hull_meV_per_atom": 2, "magnetic_order": "none"}, "notes_on_the_results": {"notes": ["Within 1.5 eV of the Fermi level the density of states, per eV and atom and averaged over about 0.1 eV, is highest (0.73) at +1.35 eV. Within 1.5 eV of the Fermi level it is lowest (0.12) at −0.55 eV."]}, "run_times": {"this_property": ["Our DFT code, r²SCAN single point with density of states (7 atoms, 405 k-points, 2,890-point k-mesh for the density of states): 40 s on 4 vCPUs (AMD EPYC)."]}}